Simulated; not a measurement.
{"material": "amorphous Ga₅₃In₂₅Al₁₂Zn₁₀ oxide", "family": "amorphous oxide semiconductors", "design": {"base": "Ga", "second": "Zn", "second_percent": 10, "third": "Al", "third_percent": 12, "fourth": "In", "fourth_percent": 25}, "nominal_atomic_percent": {"Al": 4.9, "Ga": 21.63, "In": 10.2, "O": 59.18, "Zn": 4.08}, "method": "One cell of this glass, which learned potentials quenched from the melt and DFT then relaxed. One cell's values scatter about the glass's. Springs kept the hot anions from pairing. So fast a quench leaves more disorder than a real glass has, and the composition may really crystallise or unmix. VASP then calculated the cells in r²SCAN+rVV10 at one k-point, without spin. A cell counts as relaxed if no force is over 0.15 eV/Å. A learned potential proposes how the ions follow a strain or a field, and directions in which it slides are pinned. That can leave one cell's modulus a fifth too high. The moduli are Voigt's averages, an upper bound. Neighbours are counted within 1.32 times the cation's usual distance to its three nearest anions, and their means are over the cations. The mean bond length averages each kind of bond's median. The formation energy is from the elements' crystals and molecules, whose runs had their own cutoff and k-meshes, with no correction. The electrons' responses are plain r²SCAN's. The spectrum is of independent electrons on a finer mesh, with the empty bands raised by HSE06's shift. Tauc's line is fitted where α is 30,000 to 200,000 per cm, and no gap is given where it ends well below the cells' lowest transitions. The index is at 633 nm, from ε∞ in a finite field, with that spectrum's dispersion.", "check_against_measurements": {"summary": "Against measurements on dense films and bulk glasses of oxides and oxynitrides, this method's mean error, and its root-mean-square error in a change, were: density 1% low and 5% (45 cases); Young's modulus 18% low and 21% (29 cases); index 1% high and 3% (34 cases); dielectric constant κ 3% low and 37% (76 cases); Tauc gap 13% low and 23% (31 cases, and 1 with no value). Over amorphous materials of all sorts, they were 1% high and 2% for 50 bond lengths, and 1% high and 13% for 53 coordination numbers. No formation energy or thermal conductivity was compared.", "properties": {"density": {"bar": "met", "least_change_taken_as_resolved": "12%"}, "Young's modulus": {"bar": "missed, with an error in a change of 21% (23% among films), against a bar of 11% and 64% for predicting no change", "least_change_taken_as_resolved": "26%"}, "refractive index": {"bar": "missed, with an error in a change of 4.1% among films, against a bar of 3.5% and 19% for predicting no change", "least_change_taken_as_resolved": "7%"}, "dielectric constant κ": {"bar": "missed, with an error in a change of 37% (45% among films), against a bar of 15% and 90% for predicting no change", "least_change_taken_as_resolved": "57%"}, "mean bond length": {"bar": "missed, with an error in a change of 2.7% among films, against a bar of 2% and 22% for predicting no change", "least_change_taken_as_resolved": "4%"}, "mean coordination number": {"bar": "missed, with an error in a change of 13% (15% among films), against a bar of 10% and 69% for predicting no change", "least_change_taken_as_resolved": "17%"}}}, "atoms_in_the_cell": {"Al": 5, "Ga": 21, "In": 10, "O": 58, "Zn": 4}, "density_g_per_cm3": 5.329, "youngs_modulus_gpa": 110.264, "mean_coordination": 4.775, "mean_bond_length_angstrom": 1.968, "formation_energy_ev_per_atom": -2.07, "static_dielectric_constant": 11.453, "refractive_index": 1.902, "bulk_modulus_gpa": 105.415, "shear_modulus_gpa": 41.588, "electronic_dielectric_constant": 3.495, "hse06_gap_between_levels_at_gamma_ev": 3.305, "failures": [], "structure_from_the_learned_potential": {"cubic_cell_side_angstrom": 10.728, "positions_angstrom": {"Al": [[7.611, 3.92, 2.359], [5.19, 4.319, 5.314], [6.233, 6.024, 9.153], [8.849, 8.109, 4.578], [2.943, 10.29, 3.906]], "Ga": [[3.394, 2.322, 3.685], [10.495, 5.541, 6.306], [4.729, 8.136, 7.417], [4.601, 3.448, 0.735], [8.236, 4.943, 4.629], [0.927, 7.992, 2.99], [6.686, 1.282, 9.992], [5.886, 9.23, 4.43], [1.549, 6.301, 0.477], [6.914, 6.581, 6.61], [0.028, 3.597, 1.379], [9.329, 0.504, 5.155], [4.779, 0.208, 1.403], [2.533, 4.06, 6.321], [3.59, 7.243, 4.757], [10.361, 9.078, 0.348], [7.924, 3.992, 10.526], [2.695, 10.007, 9.588], [6.623, 10.71, 7.316], [0.372, 2.93, 4.336], [4.169, 7.792, 0.053]], "In": [[9.979, 9.438, 7.654], [10.34, 1.178, 10.136], [7.31, 8.757, 9.715], [6.68, 1.497, 4.378], [9.01, 2.554, 7.626], [9.665, 6.284, 9.014], [1.766, 7.397, 7.782], [1.677, 0.849, 6.949], [4.214, 2.478, 8.39], [7.918, 10.092, 2.067]], "O": [[3.68, 3.812, 9.899], [10.421, 1.009, 8.083], [8.923, 3.323, 1.357], [8.506, 0.668, 3.573], [6.388, 3.867, 1.131], [4.282, 5.571, 4.477], [5.227, 6.378, 7.772], [10.079, 4.433, 4.857], [5.055, 2.806, 4.372], [5.098, 1.672, 0.268], [8.918, 5.585, 0.047], [8.523, 8.432, 0.856], [5.891, 7.916, 5.816], [3.185, 8.186, 9.177], [5.949, 0.017, 2.83], [3.944, 9.622, 0.411], [1.619, 5.593, 6.523], [10.47, 7.186, 7.214], [0.535, 2.285, 2.627], [7.453, 8.664, 3.658], [2.843, 0.822, 5.118], [9.813, 0.015, 1.103], [1.322, 9.579, 7.704], [9.658, 4.514, 7.674], [0.936, 5.119, 1.753], [3.515, 3.547, 2.199], [5.954, 10.668, 5.599], [5.646, 9.399, 8.312], [3.185, 0.651, 8.486], [8.033, 1.372, 6.259], [9.971, 8.381, 9.452], [8.114, 10.125, 8.293], [1.147, 5.892, 9.448], [8.343, 2.221, 9.721], [7.906, 5.557, 2.905], [3.311, 0.747, 2.567], [6.686, 4.375, 9.25], [9.462, 9.448, 5.597], [3.313, 6.471, 0.965], [5.886, 7.236, 10.417], [4.293, 3.814, 6.74], [2.1, 6.848, 3.734], [7.71, 3.243, 3.935], [6.779, 4.869, 5.84], [1.205, 10.449, 10.642], [1.364, 9.758, 3.312], [0.526, 2.971, 10.461], [7.662, 6.913, 8.37], [6.07, 1.51, 8.278], [2.14, 3.49, 4.58], [9.919, 7.63, 3.305], [0.054, 1.562, 5.514], [1.965, 2.914, 7.649], [4.095, 8.917, 3.947], [0.813, 7.89, 1.117], [6.848, 10.466, 0.219], [8.559, 6.635, 5.542], [3.219, 7.975, 6.392]], "Zn": [[8.799, 6.747, 1.738], [0.965, 0.443, 1.983], [1.754, 3.948, 9.347], [2.817, 5.236, 2.837]]}}, "structure_relaxed_by_dft": {"cubic_cell_side_angstrom": 10.705, "positions_angstrom": {"Al": [[7.57, 3.922, 2.364], [5.192, 4.289, 5.308], [6.202, 5.994, 9.136], [8.838, 8.088, 4.572], [2.936, 10.26, 3.889]], "Ga": [[3.385, 2.302, 3.674], [10.473, 5.549, 6.276], [4.688, 8.126, 7.429], [4.566, 3.475, 0.727], [8.219, 4.929, 4.628], [0.937, 7.969, 2.991], [6.676, 1.287, 9.973], [5.87, 9.207, 4.409], [1.548, 6.276, 0.487], [6.881, 6.562, 6.598], [0.022, 3.58, 1.379], [9.328, 0.498, 5.134], [4.78, 0.204, 1.372], [2.538, 4.06, 6.302], [3.606, 7.222, 4.756], [10.336, 9.056, 0.36], [7.897, 3.985, 10.507], [2.677, 9.981, 9.527], [6.624, 10.688, 7.299], [0.379, 2.919, 4.311], [4.156, 7.76, 0.066]], "In": [[9.978, 9.437, 7.649], [10.315, 1.171, 10.109], [7.278, 8.728, 9.707], [6.671, 1.483, 4.375], [8.972, 2.56, 7.612], [9.641, 6.276, 8.989], [1.764, 7.374, 7.773], [1.696, 0.863, 6.936], [4.238, 2.493, 8.395], [7.907, 10.065, 2.061]], "O": [[3.657, 3.855, 9.86], [10.396, 1.013, 8.053], [8.889, 3.326, 1.372], [8.494, 0.667, 3.555], [6.357, 3.873, 1.129], [4.287, 5.542, 4.482], [5.189, 6.357, 7.763], [10.069, 4.427, 4.826], [5.05, 2.788, 4.361], [5.072, 1.693, 0.244], [8.874, 5.585, 0.042], [8.495, 8.406, 0.844], [5.845, 7.888, 5.798], [3.211, 8.146, 9.136], [5.936, 0.023, 2.826], [3.925, 9.589, 0.403], [1.627, 5.598, 6.508], [10.451, 7.197, 7.187], [0.559, 2.261, 2.603], [7.446, 8.641, 3.652], [2.853, 0.822, 5.099], [9.78, 0.016, 1.098], [1.356, 9.58, 7.759], [9.626, 4.516, 7.645], [0.913, 5.114, 1.772], [3.484, 3.528, 2.193], [5.931, 10.639, 5.591], [5.643, 9.384, 8.306], [3.211, 0.674, 8.462], [8.024, 1.36, 6.244], [9.987, 8.358, 9.429], [8.109, 10.099, 8.304], [1.132, 5.892, 9.425], [8.334, 2.22, 9.705], [7.851, 5.561, 2.913], [3.292, 0.73, 2.536], [6.645, 4.337, 9.215], [9.446, 9.419, 5.599], [3.316, 6.419, 0.97], [5.876, 7.199, 10.408], [4.297, 3.794, 6.735], [2.097, 6.818, 3.752], [7.691, 3.227, 3.932], [6.774, 4.832, 5.857], [1.225, 10.457, 10.634], [1.35, 9.741, 3.32], [0.507, 2.977, 10.422], [7.635, 6.889, 8.357], [6.085, 1.523, 8.246], [2.143, 3.499, 4.557], [9.894, 7.61, 3.289], [0.085, 1.545, 5.494], [1.938, 2.916, 7.621], [4.083, 8.889, 3.905], [0.839, 7.885, 1.115], [6.798, 10.443, 0.236], [8.548, 6.621, 5.539], [3.184, 7.994, 6.37]], "Zn": [[8.774, 6.724, 1.742], [1.05, 0.44, 1.933], [1.729, 3.951, 9.3], [2.78, 5.195, 2.869]]}}, "run_times": ["melt and quench on the learned potential PET-MAD-S 1.6 (with VASP's single points, to correct its pressure), 6 runs (98 atoms): 2,013 to 3,335 s each on 16 vCPUs (Intel Xeon).", "r²SCAN+rVV10 relaxation in VASP, 6 runs (98 atoms): 1,752 to 6,381 s each on 16 vCPUs (AMD EPYC, Intel Xeon).", "r²SCAN response to a field in VASP, 4 runs (98 atoms): 1,890 to 4,122 s each on 16 vCPUs (AMD EPYC, Intel Xeon).", "r²SCAN+rVV10 force constants in VASP, 4 runs (98 atoms): 1,407 to 2,267 s each on 16 vCPUs (AMD EPYC, Intel Xeon).", "r²SCAN+rVV10 elastic constants in VASP, 6 runs (98 atoms): 1,969 to 4,345 s each on 16 vCPUs (AMD EPYC, Intel Xeon).", "HSE06 levels in VASP, 4 runs (98 atoms): 198 to 1,166 s each on 16 vCPUs (AMD EPYC, Intel Xeon).", "r²SCAN optical spectrum in VASP, 4 runs (98 atoms): 1,939 to 3,809 s each on 16 vCPUs (AMD EPYC, Intel Xeon)."]}